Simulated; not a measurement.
{"formula": "KMnHfS3", "space_group": "Cmcm", "property": "plasma frequency and Fermi velocity", "method": {"name": "r²SCAN", "program": "The DFT code and BoltzTraP2 26.3.1", "known_error": "In our tests on 28 metals, its plasma frequencies missed the measured ones by 13% in the median and were mostly too high, most of all in the magnets Fe and FeSn, at 1.7 and 2.6 times the measured."}, "notes": ["BoltzTraP2 interpolated the bands from 964 irreducible k-points. The sums over the Fermi surface are at 300 K, without spin–orbit coupling. The plasma frequency is Drude's, unscreened. All electrons are taken to have one mean free path λ, which isn't calculated. Correlations that make electrons heavier are left out.", "These are the figures of the magnetic order that is given, and can change much with that order.", "The remaining notes are on the crystal's structure and ground state.", "Without a U, r²SCAN can turn an insulating sulfide or selenide with moments into a metal, as r²SCAN did GaV₄S₈ in our tests, though most such metals had no gap in HSE06 either.", "r²SCAN can give a metal moments that are too large, or that the real one lacks, and can choose the wrong order."], "caution": "The crystal's structure or ground state is in some doubt; see the notes after the results.", "structure": {"cell": {"a": 3.779, "b": 14.263, "c": 9.858}, "sites": [["K", "4c", 0, 0.2602, 0.25], ["Mn", "4c", 0, 0.5394, 0.25], ["Hf", "4a", 0, 0, 0], ["S", "4c", 0, 0.9397, 0.25], ["S", "8f", 0, 0.3785, 0.5473]], "relaxed_in": "r²SCAN", "starting_structure": "a calculated one from the Open Quantum Materials Database"}, "values": {"plasma_frequency_eV": 2.18, "rms_fermi_velocity_1e5_m_per_s": 4.41, "resistivity_times_mean_free_path_1e-16_ohm_m2": 47.7, "lowest_plasma_frequency_eV": 0.29, "highest_plasma_frequency_eV": 3.11, "resistivity_times_mean_free_path_along_best_axis_1e-16_ohm_m2": 24.8, "resistivity_times_mean_free_path_along_worst_axis_1e-16_ohm_m2": null, "spin_polarisation_of_current_percent": -100}, "ground_state": {"method": "r²SCAN", "program": "dft", "energy_above_hull_meV_per_atom": 34, "magnetic_order": "ferromagnetic", "kind_of_order_is_decided_in_this_method": false}, "notes_on_the_results": {"notes": ["The plasma frequency is 3.11 eV along c, 2.13 along a and 0.29 along b, with a root mean square of 2.18.", "The resistivity times λ is 24.8 × 10⁻¹⁶ Ω m² along c, 45.2 along a and 1900 along b, with a harmonic mean of 47.7. A product of over 999 isn't given as a value, since it is only rough, and the k-mesh's noise can make it far too low.", "The mean plasma frequency is 0.00 eV for the majority spin and 2.18 eV for the minority spin, which add in squares. In these sums the two spins have 0.00 and 0.21 states per eV and atom. With one relaxation time, the current's spin polarisation is 100%, in favour of the minority spin.", "The remaining notes are on the crystal's structure and ground state.", "The magnetic order is undecided, since the lowest states are too close to rank with confidence."]}, "run_times": {"this_property": ["r²SCAN single point with band energies, 8 runs (12 atoms, 432 k-points, spin-polarised): from 26 s (bands at 66 k-points) to 75 s (bands at 482 k-points) on 16 vCPUs, summing to 7.0 min.", "BoltzTraP2, band interpolation and Boltzmann transport, 4 runs (12 atoms, 6 bands): from 3 s (66 irreducible k-points) to 9 s (964 irreducible k-points) on 4 vCPUs (AMD EPYC), summing to 21 s.", "Together these used 1.9 vCPU-hours."]}}